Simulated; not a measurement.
{"formula": "KTl2RuBr8", "space_group": "P2/m", "property": "plasma frequency and Fermi velocity", "method": {"name": "r²SCAN+rVV10", "program": "The DFT code and BoltzTraP2 26.3.1", "known_error": "In our tests on 28 metals, its plasma frequencies missed the measured ones by 13% in the median and were mostly too high, most of all in the magnets Fe and FeSn, at 1.7 and 2.6 times the measured."}, "notes": ["BoltzTraP2 interpolated the bands from 455 irreducible k-points. The sums over the Fermi surface are at 300 K, without spin–orbit coupling. The plasma frequency is Drude's, unscreened. All electrons are taken to have one mean free path λ, which isn't calculated. Correlations that make electrons heavier are left out."], "caution": "The crystal's structure or ground state is in some doubt; see the notes after the results.", "structure": {"cell": {"a": 6.213, "b": 8.898, "c": 7.105, "beta": 110.8}, "sites": [["K", "1a", 0, 0, 0], ["Tl", "2k", 0, 0.251, 0.5], ["Ru", "1b", 0, 0.5, 0], ["Br", "2m", 0.3013, 0, 0.7042], ["Br", "2n", 0.2445, 0.5, 0.7916], ["Br", "4o", 0.2501, 0.3037, 0.2263]], "relaxed_in": "r²SCAN+rVV10", "starting_structure": "a calculated one from the Alexandria database"}, "values": {"plasma_frequency_eV": 1.46, "rms_fermi_velocity_1e5_m_per_s": 2.02, "resistivity_times_mean_free_path_1e-16_ohm_m2": 49.3, "lowest_plasma_frequency_eV": 1.22, "highest_plasma_frequency_eV": 1.86, "resistivity_times_mean_free_path_along_best_axis_1e-16_ohm_m2": 32.6, "resistivity_times_mean_free_path_along_worst_axis_1e-16_ohm_m2": 66.7}, "ground_state": {"method": "r²SCAN+rVV10", "program": "dft", "energy_above_hull_meV_per_atom": 70, "magnetic_order": "none"}, "notes_on_the_results": {"notes": ["The plasma frequency is 1.86 eV at 12° from c and 1.22 across that direction, with a root mean square of 1.46. On their own k-mesh, these sums have 0.61 states per eV and atom at the Fermi level.", "The resistivity times λ is 32.6 × 10⁻¹⁶ Ω m² at 15° from c, 66.1 along b and 66.7 at 15° from the normal to the bc plane, with a harmonic mean of 49.3.", "The remaining notes are on the crystal's structure and ground state.", "The crystal's strongest bonds, judged by their lengths, formed layers before its relaxation, and now form a three-dimensional network.", "In our runs, under 1% of the halogen-rich crystals that began from a measured structure were metals without moments. So the real crystal may distort, split its valences or take moments, and have a gap, though HSE06 seldom opened one in such a metal's own structure."]}, "run_times": {"this_property": ["r²SCAN+rVV10 single point with band energies, 5 runs (12 atoms, 144 k-points): from 21 s (bands at 72 k-points) to 36 s (bands at 180 k-points) on 16 vCPUs (Intel Xeon), summing to 2.5 min.", "BoltzTraP2, band interpolation and Boltzmann transport, 3 runs (12 atoms): from 2 s (3 bands, 72 irreducible k-points) to 3 s (4 bands, 455 irreducible k-points) on 4 vCPUs (AMD EPYC), summing to 7 s.", "Together these used 41 vCPU-minutes."]}}